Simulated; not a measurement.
{"formula": "Sc3Zr3FeSb2", "space_group": "P-62m", "property": "plasma frequency and Fermi velocity", "method": {"name": "r²SCAN", "program": "The DFT code and BoltzTraP2 26.3.1", "known_error": "In our tests on 28 metals, its plasma frequencies missed the measured ones by 13% in the median and were mostly too high, most of all in the magnets Fe and FeSn, at 1.7 and 2.6 times the measured."}, "notes": ["BoltzTraP2 interpolated the bands from 247 irreducible k-points. The sums over the Fermi surface are at 300 K, without spin–orbit coupling. The plasma frequency is Drude's, unscreened. All electrons are taken to have one mean free path λ, which isn't calculated. Correlations that make electrons heavier are left out.", "These are the figures of the magnetic order that is given, and can change much with that order.", "The remaining notes are on the crystal's structure and ground state.", "r²SCAN puts the magnetic metals Cr, Fe and Co too low in energy beside many of their compounds, so one that has been made can seem unstable, most of all where that element is among its competing phases.", "r²SCAN can give a metal moments that are too large, or that the real one lacks, and can choose the wrong order."], "structure": {"cell": {"a": 7.689, "c": 3.901}, "sites": [["Sc", "3f", 0.4001, 0, 0], ["Zr", "3g", 0.7675, 0, 0.5], ["Fe", "1a", 0, 0, 0], ["Sb", "2d", "1/3", "2/3", 0.5]], "relaxed_in": "r²SCAN", "starting_structure": "a calculated one from the Open Quantum Materials Database"}, "values": {"plasma_frequency_eV": 2.12, "rms_fermi_velocity_1e5_m_per_s": 2.38, "resistivity_times_mean_free_path_1e-16_ohm_m2": 28.6, "lowest_plasma_frequency_eV": 1.57, "highest_plasma_frequency_eV": 2.93, "resistivity_times_mean_free_path_along_best_axis_1e-16_ohm_m2": 16.6, "resistivity_times_mean_free_path_along_worst_axis_1e-16_ohm_m2": 44.8, "spin_polarisation_of_current_percent": 38}, "ground_state": {"method": "r²SCAN", "program": "dft", "energy_above_hull_meV_per_atom": 51, "magnetic_order": "ferromagnetic"}, "notes_on_the_results": {"notes": ["The plasma frequency is 1.57 eV in the ab plane and 2.93 along c, with a root mean square of 2.12.", "The resistivity times λ is 44.8 × 10⁻¹⁶ Ω m² in the ab plane and 16.6 along c, with a harmonic mean of 28.6.", "The mean plasma frequency is 1.76 eV for the majority spin and 1.18 eV for the minority spin, which add in squares. In these sums the two spins have 0.34 and 0.33 states per eV and atom, with root-mean-square velocities of 2.77 and 1.88 × 10⁵ m/s. With one relaxation time, the current's spin polarisation is 38%, in favour of the majority spin."]}, "run_times": {"this_property": ["r²SCAN single point with band energies, 5 runs (9 atoms, 637 k-points, spin-polarised): from 23 s (bands at 49 k-points) to 53 s (bands at 320 k-points) on 16 vCPUs (AMD EPYC), summing to 3.0 min.", "BoltzTraP2, band interpolation and Boltzmann transport, 3 runs (9 atoms, 15 bands): from 6 s (49 irreducible k-points) to 6 s (247 irreducible k-points) on 4 vCPUs (AMD EPYC), summing to 18 s.", "Together these used 49 vCPU-minutes."]}}